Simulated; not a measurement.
{"subject": "Diffusion of one W adatom on one layer of pseudomorphic Pt on W(110)", "series": ["Adatoms on one layer of pseudomorphic Pt on W(110), in which the adatom changes", "W adatoms on W(110), with a pseudomorphic cap beneath them, in which the cap changes"], "substrate": "The cell has Pt₁₆W₄₈ and one adatom, in 10.95 × 10.95 Å at 109°, and is 22.2 Å high. It was cut from the bcc crystal (a = 3.162 Å in r²SCAN+rVV10), with close-packed rows along x, and its lowest 32 atoms are held. The added element's arrangement is a chosen model, begun on the sites that continue the metal's own stacking, and wasn't compared with others, such as mixed, clustered or misfitted ones. The clean slab was relaxed in each semilocal method, also from one random shake, after which it distorted by up to 0.52 Å in r²SCAN+rVV10 (which lowers the cell by 2.06 eV). Each method keeps its own lowest structure, and the others' began from r²SCAN+rVV10's. No other reconstruction was tried, whatever the real face does.", "method": {"r²SCAN+rVV10": "Plane-wave PAW in the DFT code, with a cutoff of 570 eV (the middle of a smooth one), 3 × 3 k-points centred on Γ, Gaussian smearing of 0.15 eV extrapolated to zero, and a dipole correction. Spin is collinear, with a free moment. Each site and saddle is converged to 0.03 eV/Å on DFT's own forces, and each saddle's DFT curvature along its path is negative or nearly zero, unless a doubt says otherwise. Forces had an SCF tolerance of 1e-6 eV an atom, which is looser than the default. Each energy had the default, and the program's search for lower electronic states.", "PBEsol": "Converged in the same way at its own lattice constant (-0.2%), with a cutoff of 420 eV. Its points began at r²SCAN+rVV10's, and it had no search of its own for other sites or paths.", "RPBE": "Converged in the same way at its own lattice constant (+1.1%), with a cutoff of 420 eV. Its points began at r²SCAN+rVV10's, and it had no search of its own for other sites or paths.", "search": "The learned potential PET-MAD-S v1.6.0 and then PET-OMAD-S v1.0.0, corrected to this case's 30 r²SCAN+rVV10 points, proposed the structures. From 9 unlike places it found 1 site and traced 2 paths between sites, and 2 exchanges with one surface atom, of which DFT followed the lowest if it came within about 0.6 eV of the hops. Every energy here is DFT's, but which sites a saddle joins, and the stability of each point in other directions, rest on that corrected potential.", "left_out": "The energies have no zero-point or thermal part, and no spin–orbit coupling. The cell is neutral, and the surface has no defects but those named."}, "known_errors": ["No measurement on a strained, capped, alloyed or partly covered metal was compared. Against 87 measured barriers on flat faces, mostly of metals, r²SCAN+rVV10's median error is 26% (0.08 eV), more often too high than too low, which misses our mark of 20%. Between cases that share an adatom or a substrate and differ by over 0.1 eV, it has the right order in 169 of 186 pairs, with a mean error of 47% of the mean difference. The measurements have errors too, and those of different laboratories sometimes differ severalfold. On the 67 that all three have, the median errors are 25% in r²SCAN+rVV10, 26% in PBEsol and 19% in RPBE.", "Against 26 measured adsorption energies of metal atoms, nearly all on metals, r²SCAN+rVV10's median error is 26% (0.53 eV; always guessing the measured median gives 15%), and it binds too strongly in 21. That misses our mark of 10%.", "A harder search from other starts, begun on another potential, was made for 24 random cases of this sort. It changed none of 31 barriers by over 0.03 eV, and 2 more had a value in only one of the searches. Rearranged structures are only met by chance, and it met one over 0.1 eV below the usual search's lowest in 1 of those cases. In one its lowest site was 1.6 eV (20%) higher.", "In 15 random cases on flat metals, two more layers with a finer k-mesh and more vacuum changed barriers by a mean of 0.01 eV (2% of their mean size) and at most 0.03 eV, and adsorption energies by a mean of 0.04 eV (1% or less of their mean size) and at most 0.14 eV. In 1 case the larger cell gave no barrier. In one more the two cells' lowest sites were unlike structures, 2.8 eV apart.", "In 11 random cases on flat metals, a wider cell changed barriers by a mean of 0.01 eV (3% of their mean size) and at most 0.07 eV, and adsorption energies by a mean of 0.04 eV (1% of their mean size) and at most 0.11 eV. In one more the two cells' lowest sites were unlike structures, 1.1 eV apart."], "meanings": "An adsorption energy is from the clean slab and the free atom, and is negative where the atom binds. A barrier for hopping is the highest saddle on the lowest route that was found from the adatom's lowest site to a copy of it, less that site's energy. A structure counts as rearranged, and not as a site, if an atom of the slab has left its place, or if the adatom lies over 2 Å below where it would touch the slab from above (by covalent radii). In an exchange the adatom takes a surface atom's place, and that atom becomes the adatom. Its barrier also counts from the lowest site.", "energies_eV": {"barrier for hopping, in the easiest direction": {"r²SCAN+rVV10": 1.409, "PBEsol": 1.316, "RPBE": 1.204}, "barrier for exchange with a surface atom": {"r²SCAN+rVV10": 0.595, "PBEsol": 0.484, "RPBE": 0.532}, "adsorption energy": {"r²SCAN+rVV10": -5.104, "PBEsol": -5.946, "RPBE": -4.489}, "energy after an exchange, from the adatom's lowest site": {"r²SCAN+rVV10": -1.774}}, "agreement_between_methods": ["The barrier for hopping spans 0.205 eV among these 3 methods, or 16% of their mean size.", "The adsorption energy spans 1.457 eV among these 3 methods, or 28% of their mean size.", "Of the easiest hop and exchange, exchange is lower in r²SCAN+rVV10, PBEsol and RPBE.", "They agree on the sign of each energy that more than one of them gives."], "rates_per_second": {"about": "At 25, 100, 250 and 400 °C, for crossing one copy of that saddle from the site that its barrier counts from, by transition-state theory with no tunnelling or recrossing. Every method takes r²SCAN+rVV10's prefactors, which treat the adatom alone, on a held slab, as a quantum harmonic oscillator. The prefactors haven't been checked against measurements, and an error of 0.1 eV in a barrier changes a rate 49-fold at 25 °C and 5.6-fold at 400 °C.", "hopping, in the easiest direction": {"prefactor": "3.2e12, 3.2e12, 3.2e12, 3.2e12 (from vibrations of 3.0, 4.4 and 4.6 THz at the site, and 4.2 and 4.5 THz across the saddle)", "r²SCAN+rVV10": "4.9e-12, 3.0e-7, 8.5e-2, 9.0e1", "PBEsol": "1.8e-10, 5.4e-6, 6.7e-1, 4.5e2", "RPBE": "1.4e-8, 1.8e-4, 8.0e0, 3.1e3", "fastest_over_slowest": "2.9e3, 5.9e2, 94, 34"}, "exchange with a surface atom": {"prefactor": "3.2e12, 3.2e12, 3.2e12, 3.2e12 (assumed to be that for hopping in the easiest direction, so these rates may be tenfold off or more)", "r²SCAN+rVV10": "2.8e2, 3.0e4, 5.9e6, 1.1e8", "PBEsol": "2.1e4, 9.3e5, 6.9e7, 7.6e8", "RPBE": "3.3e3, 2.1e5, 2.4e7, 3.3e8", "fastest_over_slowest": "75, 32, 12, 6.8"}}, "routes_in_r²SCAN+rVV10": {"barrier for hopping, in the easiest direction": "Routes of this height span the whole plane. On the corrected potential one of them has 1 move, of 2.7 Å, and advances by (2.7, 0.0) Å.", "barrier for exchange with a surface atom": "On the corrected potential the Pt atom that is pushed out ends 2.9 Å from where the adatom was, along [001]."}, "sites_and_saddles_in_r²SCAN+rVV10": {"lowest site": {"place": "a long bridge (the lattice's own site)", "nearest_neighbours_A": "2 Pt at 2.40, 1 Pt at 2.52, 1 Pt at 2.61", "height_over_the_clean_slab's_outermost_atom_A": 1.55, "most_displaced_atom_of_the_slab": "Pt, by 0.39 Å", "adatom's_Bader_charge_e": 0.88, "adatom's_Hirshfeld_moment_muB": 1.0, "cell's_moment_muB": 0.87, "change_in_the_work_function_eV": -0.14, "atoms_around_the_adatom_A": "W 0.00 0.00 0.00; Pt -1.01 -1.66 -1.41; Pt 1.23 1.51 -1.41; Pt -1.69 1.20 -1.43; Pt 1.77 -1.25 -1.45; W -0.33 0.24 -3.60"}, "saddle of the hop": {"energy_over_the_lowest_site_eV": 1.409, "place": "0.3 Å from a short bridge", "nearest_neighbours_A": "1 Pt at 2.35, 1 Pt at 2.36, 1 Pt at 2.66", "height_over_the_clean_slab's_outermost_atom_A": 1.71, "most_displaced_atom_of_the_slab": "Pt, by 0.37 Å", "adatom's_Bader_charge_e": 0.78, "adatom's_Hirshfeld_moment_muB": 0.28, "cell's_moment_muB": 0.19, "change_in_the_work_function_eV": -0.49, "adatom's_rough_share_of_the_motion_along_the_path": 0.73, "atoms_around_the_adatom_A": "W 0.00 0.00 0.00; Pt -0.49 1.47 -1.77; Pt 0.83 -1.50 -1.63; Pt -1.84 -1.24 -1.45; Pt 2.26 1.09 -1.61; Pt -3.15 1.18 -1.69; W 1.11 0.27 -3.81; Pt 3.54 -1.34 -1.67; W -1.62 0.22 -3.82"}, "saddle of the exchange": {"energy_over_the_lowest_site_eV": 0.595, "nearest_neighbours_A": "1 Pt at 2.32, 1 Pt at 2.43, 1 Pt at 2.44, 1 Pt at 2.47, 1 W at 2.93", "height_over_the_clean_slab's_outermost_atom_A": 0.91, "most_displaced_atom_of_the_slab": "Pt, by 1.04 Å, with its neighbours 1 W at 2.32, 1 Pt at 2.48, 1 Pt at 2.56, 1 Pt at 2.58, 1 W at 2.66 Å", "adatom's_Bader_charge_e": 0.93, "adatom's_Hirshfeld_moment_muB": 0.49, "cell's_moment_muB": 0.45, "change_in_the_work_function_eV": 0.02, "adatom's_rough_share_of_the_motion_along_the_path": 0.68, "atoms_around_the_adatom_A": "W 0.00 0.00 0.00; Pt -1.16 -1.92 -0.59; Pt -1.71 1.50 -0.86; Pt 1.29 1.91 -0.83; Pt 2.18 -0.79 -0.85; W -0.26 0.53 -2.87; W 0.59 -2.02 -2.83; Pt -3.54 -1.05 -0.91; W 2.43 0.66 -3.03; Pt 0.08 -4.06 -0.82"}, "end of the exchange": {"energy_over_the_lowest_site_eV": -1.774, "nearest_neighbours_A": "1 Pt at 2.44, 1 Pt at 2.62, 1 Pt at 2.63, 1 W at 2.65, 1 Pt at 2.70, 1 W at 2.77, 1 Pt at 2.78, 1 Pt at 2.80, 1 W at 2.86", "height_over_the_clean_slab's_outermost_atom_A": 0.08, "most_displaced_atom_of_the_slab": "Pt, by 2.30 Å, with its neighbours 1 W at 2.44, 1 Pt at 2.67 Å", "place": "in the place of the atom that it pushed out", "adatom's_Bader_charge_e": 0.97, "adatom's_Hirshfeld_moment_muB": 0.0, "change_in_the_work_function_eV": -0.02, "atoms_around_the_adatom_A": "W 0.00 0.00 0.00; Pt -1.00 -1.33 1.78; Pt 2.60 -0.35 -0.01; Pt -1.16 2.36 -0.05; W 0.28 1.39 -2.24; Pt 1.59 2.18 -0.02; W 1.20 -1.19 -2.19; Pt 0.67 -2.69 -0.07; Pt -2.79 -0.25 -0.02; W -1.47 -1.21 -2.14; W -2.44 1.34 -2.15; Pt -2.07 -2.89 -0.11; W 3.02 1.32 -2.14"}}, "clean_surface": {"work_function_eV": {"r²SCAN+rVV10": 4.88, "PBEsol": 4.96, "RPBE": 4.65}, "top_layer's_d_band_centre_from_the_Fermi_level_eV": {"r²SCAN+rVV10": {"Pt": -2.97}}}, "free_atom": {"moment_muB": {"r²SCAN+rVV10": 6.0, "PBEsol": 6.0, "RPBE": 6.0}, "note": "Each is that method's lowest state, while the real atom has 4 unpaired electrons (by ASE's table)."}, "run_times": ["r²SCAN+rVV10 relaxation of a bulk metal in the DFT code (1 atoms): 9 s on 8 vCPUs (AMD EPYC).", "r²SCAN+rVV10 relaxation of a clean slab (64 atoms): 609 s on 16 vCPUs (AMD EPYC).", "search for sites and paths on the learned potential PET-MAD-S v1.6.0 (65 atoms): 170 s on 8 vCPUs (AMD EPYC).", "r²SCAN+rVV10 single points that steer the search in the DFT code, 6 runs (65 atoms): 142 to 797 s each on 16 vCPUs (AMD EPYC, AMD EPYC 9755, Intel Xeon 6975P-C).", "search for sites and paths on the learned potential PET-OMAD-S v1.0.0, corrected to the DFT points so far, 4 runs (65 atoms): 114 to 267 s each on 8 vCPUs (AMD EPYC).", "r²SCAN+rVV10 points that settle a minimum, and its search for lower states, in the DFT code, 3 runs (65 atoms): 464 to 906 s each on 16 vCPUs (AMD EPYC, Intel Xeon).", "r²SCAN+rVV10 points that settle a saddle, and its search for lower states, in the DFT code, 2 runs (65 atoms): 1,488 to 3,949 s each on 16 vCPUs (AMD EPYC, AMD EPYC 9755).", "r²SCAN+rVV10 single point of a clean slab, with the search for lower states, in the DFT code (64 atoms): 712 s on 16 vCPUs (Intel Xeon).", "r²SCAN+rVV10 states of a free atom in the DFT code (1 atoms): 43 s on 8 vCPUs (AMD EPYC).", "r²SCAN+rVV10 single points for the adatom's vibrations in the DFT code, 2 runs (65 atoms): 967 to 2,407 s each on 16 vCPUs (AMD EPYC, Intel Xeon 6975P-C).", "PBEsol relaxation of a bulk metal in the DFT code (1 atoms): 8 s on 8 vCPUs (AMD EPYC).", "PBEsol relaxation of a clean slab, 2 runs (64 atoms): 25 to 195 s each on 16 vCPUs (AMD EPYC).", "PBEsol single point of a clean slab, with the search for lower states, in the DFT code (64 atoms): 223 s on 16 vCPUs (AMD EPYC).", "PBEsol states of a free atom in the DFT code (1 atoms): 13 s on 8 vCPUs (AMD EPYC).", "PBEsol points that settle a minimum, and its search for lower states, in the DFT code (65 atoms): 278 s on 16 vCPUs (AMD EPYC).", "PBEsol points that settle a saddle, and its search for lower states, in the DFT code, 2 runs (65 atoms): 513 to 761 s each on 16 vCPUs (AMD EPYC, Intel Xeon 6975P-C).", "RPBE relaxation of a bulk metal in the DFT code (1 atoms): 7 s on 8 vCPUs (AMD EPYC).", "RPBE relaxation of a clean slab, 2 runs (64 atoms): 23 to 197 s each on 16 vCPUs (AMD EPYC).", "RPBE single point of a clean slab, with the search for lower states, in the DFT code (64 atoms): 238 s on 16 vCPUs (AMD EPYC).", "RPBE states of a free atom in the DFT code (1 atoms): 13 s on 8 vCPUs (AMD EPYC).", "RPBE points that settle a minimum, and its search for lower states, in the DFT code (65 atoms): 492 s on 16 vCPUs (Intel Xeon).", "RPBE points that settle a saddle, and its search for lower states, in the DFT code, 2 runs (65 atoms): 431 to 846 s each on 16 vCPUs (AMD EPYC, Intel Xeon)."]}